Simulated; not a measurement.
{"formula": "C18H14N2O4", "space_group": "P-1", "property": "band gap under pressure", "method": {"name": "r²SCAN+rVV10, from cells of slightly less and more volume with the shape and atoms relaxed, at 0 K", "program": "dft", "known_error": "In our tests of r²SCAN on nine mostly stiff crystals without moments, the gap's dE/d ln V was on average 1.0 eV from the measured one and its dE/dP 7 meV per GPa, though a soft crystal's error per GPa can be many times that."}, "notes": ["The remaining notes are on the crystal's structure and ground state.", "In a crystal of molecules, the gap in r²SCAN+rVV10 was typically 35 to 45% narrower than by G₀W₀ in our tests."], "structure": {"cell": {"a": 6.678, "b": 6.759, "c": 8.209, "alpha": 99.3, "beta": 96.85, "gamma": 106.54}, "sites": [["C", "2i", 0.0279, 0.419, 0.0404], ["C", "2i", 0.0413, 0.8339, 0.7817], ["C", "2i", 0.101, 0.6871, 0.8586], ["C", "2i", 0.211, 0.3636, 0.0192], ["C", "2i", 0.2573, 0.2114, 0.0979], ["C", "2i", 0.3094, 0.5409, 0.5105], ["C", "2i", 0.3582, 0.391, 0.5905], ["C", "2i", 0.3943, 0.8047, 0.3257], ["C", "2i", 0.4499, 0.6502, 0.4188], ["H", "2i", 0.1394, 0.916, 0.702], ["H", "2i", 0.1612, 0.5744, 0.5166], ["H", "2i", 0.1941, 0.9613, 0.291], ["H", "2i", 0.2476, 0.6578, 0.8379], ["H", "2i", 0.2475, 0.3027, 0.6591], ["H", "2i", 0.3185, 0.4345, 0.9413], ["H", "2i", 0.3946, 0.1606, 0.0798], ["O", "2i", 0.2259, 0.8534, 0.3635], ["O", "2i", 0.4963, 0.8755, 0.222], ["N", "2i", 0.1349, 0.1159, 0.1973]], "relaxed_in": "r²SCAN+rVV10", "starting_structure": "a measured one from the Crystallography Open Database"}, "values": {"gap_slope_with_pressure_meV_per_GPa": null, "gap_slope_with_log_volume_eV": null, "least_direct_gap_slope_with_log_volume_eV": null, "hydrostatic_bulk_modulus_GPa": null}, "ground_state": {"method": "r²SCAN+rVV10", "program": "dft", "energy_above_hull_meV_per_atom": 194, "band_gap_eV": 3.3, "magnetic_order": "none"}, "notes_on_the_results": {"notes": ["Under pressure the cell's shape doesn't follow smoothly, so the numbers that follow may be far off, and don't count as results. With 2% less and more volume (steps of 0.02 in ln V), and the shape and atoms relaxed, the pressure changes by +0.28 and −0.25 GPa, which is a bulk modulus of 13.2 GPa. Each 1% of volume changes a by 0.05%, b by 0.37% and c by 0.33%, and the angles too. The r²SCAN+rVV10 gap changes by −29 meV when squeezed and by +27 meV when stretched, so dE/d ln V is 1.41 eV and dE/dP is −107.0 meV per GPa. The least direct gap changes by −31 meV when squeezed and by +21 meV when stretched. Those make no single slope. The squeezed side alone gives a dE/d ln V of 1.54 eV and the stretched side 1.03, and neither counts as a result."]}, "run_times": {"this_property": ["r²SCAN+rVV10 relaxation in a fixed cell, 11 runs (38 atoms, 120 k-points): from 21 s (1 step) to 98 s (9 steps) on 16 vCPUs, summing to 8.7 min.", "r²SCAN+rVV10 single point with band energies, 3 runs (38 atoms, 30 k-points): from 10 s to 15 s (both of those: bands at 38 k-points) on 16 vCPUs (Intel Xeon), summing to 35 s.", "Together these used 2.5 vCPU-hours."]}}